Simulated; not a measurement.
{"formula": "BaAu2As4", "space_group": "Fddd", "property": "band gap under pressure", "method": {"name": "r²SCAN+rVV10, from cells of slightly less and more volume with the shape and atoms relaxed, at 0 K", "program": "dft", "known_error": "In our tests of r²SCAN on nine mostly stiff crystals without moments, the gap's dE/d ln V was on average 1.0 eV from the measured one and its dE/dP 7 meV per GPa, though a soft crystal's error per GPa can be many times that."}, "notes": ["The slopes leave out spin–orbit coupling, which can change them."], "caution": "Some of these results are doubtful; see the notes after them.", "structure": {"origin_choice": 2, "cell": {"a": 6.752, "b": 9.233, "c": 22.388}, "sites": [["Ba", "8a", 0.125, 0.125, 0.125], ["Au", "16g", 0.125, 0.125, 0.291], ["As", "32h", 0.0563, 0.0023, 0.5519]], "relaxed_in": "r²SCAN+rVV10", "starting_structure": "a calculated one, made by putting other elements into a structure from the Materials Project or the Crystallography Open Database and relaxing it with the learned potential PET-OMat"}, "values": {"gap_slope_with_pressure_meV_per_GPa": 37.6, "gap_slope_with_log_volume_eV": -1.5, "least_direct_gap_slope_with_log_volume_eV": 0.11, "hydrostatic_bulk_modulus_GPa": 39.9}, "ground_state": {"method": "r²SCAN+rVV10", "program": "dft", "energy_above_hull_meV_per_atom": 0, "band_gap_eV": 0.36, "band_gap_with_spin_orbit_eV": 0.43, "magnetic_order": "none"}, "notes_on_the_results": {"notes": ["With 1% less and more volume (steps of 0.01 in ln V), and the shape and atoms relaxed, the pressure changes by +0.41 and −0.39 GPa, which is a bulk modulus of 39.9 GPa. Each 1% of volume changes a by −0.19%, b by 0.64% and c by 0.55%.", "The r²SCAN+rVV10 gap changes by +15 meV when squeezed and by −15 meV when stretched, so dE/d ln V is −1.50 eV and dE/dP is 37.6 meV per GPa.", "The least direct gap changes by −1 meV when squeezed and by +2 meV when stretched, so its dE/d ln V is 0.11 eV and its dE/dP is −2.8 meV per GPa.", "A slope of under 1 eV in the volume is within the method's error, so even its sign is unsure.", "The remaining notes are on the crystal's structure and ground state.", "In r²SCAN+rVV10, a gap as narrow as this crystal's is often half the real one, or less."]}, "run_times": {"this_property": ["r²SCAN+rVV10 relaxation in a fixed cell, 8 runs (14 atoms, 135 k-points): from 8 s (1 step) to 47 s (4 steps) on 16 vCPUs, summing to 3.2 min.", "r²SCAN+rVV10 single point with band energies, 3 runs (14 atoms, 72 k-points, bands at 43 k-points): 8 to 22 s each on 16 vCPUs, summing to 45 s.", "Together these used 64 vCPU-minutes."]}}